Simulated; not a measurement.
{"formula": "Ba2MgAs2", "space_group": "Cmc2_1", "property": "point defect", "of": {"defect": "interstitial H"}, "method": {"name": "DD-RSH-CAM supercell at one k-point, with the atoms held where r²SCAN+rVV10 left them after a search in PBEsol, and corrected for its size", "program": "VASP 6.6.1, with our DFT code for the band gap and the permittivities, and pydefect 0.10.1 for the correction", "known_error": "Hydrogen's levels were 0.13 eV from measured ones on average in eight semiconductors."}, "notes": ["Charges from +1 to −1 were calculated, in a supercell of 50 atoms whose images lie 12.1 Å apart. There, at one mean-value k-point, away from Γ, VASP relaxed twelve defect structures with PBEsol, and then, with r²SCAN+rVV10, the best at each charge that the defect held. A relaxation stops, often at its first step in the second functional, once it is predicted to gain under 4 meV more in the first or 8 meV in the second, and that gain is counted. One that runs out of steps may have up to 50 meV left. The size correction (after Kumagai and Oba) uses a static permittivity of 15.2 to 15.7 by axis.", "VASP then ran DD-RSH-CAM on four of the defect's structures and on the perfect cell, with the atoms held. Those are the states that were stable in r²SCAN or might become so, and the hybrid hasn't tested any other charge. The valence-band top is the perfect cell's highest level, moved by r²SCAN's step from its k-point to the true top, and the gap of 1.6 eV is DD-RSH-CAM's by our DFT code. DD-RSH-CAM's share of exact exchange falls from 100% at short range to 12% at long range, which is the inverse of the crystal's electronic permittivity, and is half way between at 0.4 Å.", "Only its likeliest places were calculated, so a lower one may have been missed. Only the nearest neighbours are listed, so longer bonds may be left out.", "The remaining notes are on the crystal's structure and ground state.", "The gap in r²SCAN+rVV10 is typically 20 to 30% too narrow, by our tests."], "caution": "Some of these results are doubtful; see the notes after them.", "structure": {"cell": {"a": 4.58, "b": 17.3, "c": 8.138}, "sites": [["Ba", "4a", 0, 0.0422, 0], ["Ba", "4a", 0, 0.2037, 0.3275], ["Mg", "4a", 0, 0.4072, 0.1411], ["As", "4a", 0, 0.168, 0.7135], ["As", "4a", 0, 0.4437, 0.8031]], "relaxed_in": "r²SCAN+rVV10", "starting_structure": "a calculated one from the Open Quantum Materials Database"}, "values": {"host_band_gap_eV": 1.6, "stable_charges": [1, -1], "transition_levels": [{"charges": "+1/-1", "above_valence_band_eV": 0.89, "below_conduction_band_eV": 0.71}]}, "ground_state": {"method": "r²SCAN+rVV10", "program": "our DFT code", "energy_above_hull_meV_per_atom": 0, "magnetic_order": "none"}, "notes_on_the_results": {"notes": ["As the Fermi level rises through the gap, the defect's charge goes from +1 to −1. (+1/−1) lies 0.89 eV above the valence-band top and 0.71 eV below the conduction-band bottom. It takes more than one electron at once (negative U), and there the charge 0 lies 0.68 eV higher by a hydrogen-like estimate.", "Counting from the valence-band top, the study from r²SCAN+rVV10's energies, in HSE06's gap of 1.5 eV, has (+1/−1) at 0.72 eV. That puts (+1/−1) 0.74 eV below HSE06's conduction-band bottom.", "At a charge of +1, it has 1 As at 1.57 Å. At a charge of −1, it has 1 Mg at 1.96 Å and 3 Ba at 2.61 to 2.77 Å.", "Another form of this crystal is 2 meV per atom lower, so this one may be unstable to a distortion that this supercell can't hold."]}, "run_times": {"this_property": ["Our DFT code, r²SCAN DFPT permittivity and Born charges with their ground state (10 atoms, 80 k-points, further k-points of its own for the field's response): 56 s on 16 vCPUs (AMD EPYC).", "Our DFT code, RPA@r²SCAN dielectric matrix at one q-point with its ground state (10 atoms, 3 k-points, 1,345 empty bands, 150 eV screening cutoff): 66 s on 16 vCPUs (Intel Xeon).", "Our DFT code, DD-RSH-CAM single point (10 atoms, 48 k-points): 1.8 min on 16 vCPUs (Intel Xeon).", "Our DFT code, DD-RSH-CAM's screened stand-in single point with band energies (10 atoms, 48 k-points, bands at 2 k-points): 2.9 min on 16 vCPUs (Intel Xeon).", "Our DFT code, r²SCAN single point, 2 runs (10 atoms): 12 s (36 k-points) and 25 s (144 k-points) on 4 vCPUs (AMD EPYC).", "Our DFT code, r²SCAN single point with band energies, 2 runs (10 atoms, 36 k-points): 18 s (bands at 17 k-points) and 36 s (bands at 62 k-points) on 4 vCPUs (AMD EPYC).", "Our DFT code, HSE06 single point with band energies (10 atoms, 48 k-points, bands at 2 k-points): 2.8 min on 16 vCPUs (AMD EPYC).", "Our DFT code, r²SCAN single point with band energies (10 atoms, 80 k-points, bands at 4 k-points): 18 s on 4 vCPUs (AMD EPYC).", "Our DFT code, r²SCAN DFPT Γ-point phonons, permittivity and Born charges with their ground state (10 atoms, 80 k-points, further k-points of its own for the field's response): 79 s on 16 vCPUs (AMD EPYC).", "pydefect, finite-size charge corrections, 17 runs: 2 to 4 s each on 4 vCPUs, summing to 38 s.", "Its runs, timed or not, include those on the perfect crystal, and the semilocal search for the defect's structures."]}}